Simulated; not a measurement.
{"subject": "Segregation of W in place of Ru to the Σ5 (310)[001] symmetric tilt boundary of RuAl (CsCl type)", "series": ["Guests in place of Ru at the Σ5 (310)[001] symmetric tilt boundary of RuAl (CsCl type), in which the guest changes", "W in place of Ru at the grain boundaries of RuAl (CsCl type), in which the boundary changes"], "method": "Plane-wave PAW r²SCAN, at a cutoff of 450 eV, with no spin–orbit coupling, zero-point energy or entropy. The periodic cell has 156 sites and one guest for every 0.84 nm² of the boundary, 8.9 Å from its images. Its size is fixed, and its second boundary, whose atoms are held, is 12.5 Å away. The learned potential PET-MAD proposed forms at the boundary from 50 starts. r²SCAN relaxed 5 of those forms, mostly the likeliest to be lowest. The perfect crystal, in a cell of 128 sites, was searched likewise. Throughout, the perfect crystal included, the guest replaces one Ru atom. It may prefer another sort of site, which isn't compared here. A guest beside a vacancy wasn't tried, and a large one may lie lower there. Relaxations ran to 0.015 eV/Å, looser than the program's default, on 4 k-points with a Gaussian smearing of 0.25 eV. Each energy is a single point on 26 k-points, at a smearing of 0.15 eV, with a search for lower electronic states, extrapolated to no smearing. In those the program solves a few k-points and interpolates to the rest, which isn't its default, and the search's trials take a coarser mesh. The other cells' meshes are about as dense. The other methods are such single points on r²SCAN's lowest structures, scaled to their own volume of RuAl: PBEsol (360 eV, lengths × 0.9975) and RPBE (360 eV, lengths × 1.0131). Neighbours are an element's atoms up to 1.25 times as far as its nearest. A segregation energy is a form's energy less that of the guest's lowest form in the perfect crystal, so a negative one means that the boundary binds it. Whether the guest would dissolve or precipitate isn't tested.", "known_errors": "In our tests on 6 cases in conducting compounds, twice the area moved the lowest segregation energy by 0.03 eV on average (3% of the mean size, and at most 0.05 eV), and the change in the work of separation by 0.02 eV on average (2% of the mean size, and at most 0.03 eV). Harder searches on other potentials found a form over 0.05 eV lower, in the bulk or at the boundary, in 1 of 20 random cases, and on the faces in 1 of 20. The wider cells were of NiAl, RuAl and TiN, the searches were in those, ZrN and TaN, and neither had a silicide or an antisite.", "lab_check": "Too few measurements could be compared to pass or fail our segregation energies in conducting compounds. Against the only one, a loosely measured free energy in NiAl, r²SCAN bound the guest too strongly, by 438% of the measured size.", "clean_boundary": {"method": "r²SCAN", "crystal": "CsCl type", "sigma": 5, "disorientation_deg": 36.87, "energy_J_m2": 1.424, "excess_volume_A": 0.25, "work_of_separation_J_m2": 3.66, "roomiest_hole_radius_A": 2.05, "roomiest_hole_radius_in_the_bulk_A": 1.67, "repeat_in_coincidence_cells": 1, "found_by": "A search of 759 trials on interatomic potentials, ranked by the learned PET-MAD, varied the grains' slide, the boundary's number of atoms and its repeat, at the crystal's composition. r²SCAN relaxed the lowest candidates, and this is the lowest of those that ended soundly, or the simplest that ties with it."}, "in_the_perfect_crystal": [{"form": "in place of Ru", "r²SCAN": {"site_without_the_guest": {"neighbours": "8 Al at a mean 2.58 Å and 6 Ru at a mean 2.98 Å", "Voronoi_volume_A3": 13.3}, "guest_to_neighbours_A": {"Ru": [2.63, 2.66, 2.75, 2.95, 3.02, 3.03], "Al": [2.67, 2.7, 2.73, 2.73, 2.76, 2.76, 2.79, 2.81]}, "guest_Voronoi_volume_A3": 14.3, "largest_move_of_the_host_A": 0.26, "guest_Bader_charge_e": -0.28, "guest_Hirshfeld_moment_muB": 0.0}, "PBEsol": {"guest_Hirshfeld_moment_muB": 0.0}, "RPBE": {"guest_Hirshfeld_moment_muB": 0.0}}], "at_the_boundary": [{"form": "in place of Ru, 0.3 Å from the plane (the roomiest site)", "such_places_per_nm2": 3.55, "r²SCAN": {"site_without_the_guest": {"neighbours": "3 Al at a mean 2.52 Å and 6 Ru at a mean 2.77 Å", "Voronoi_volume_A3": 15.1}, "guest_to_neighbours_A": {"Ru": [2.48, 2.48, 2.68, 2.68, 2.96, 2.96], "Al": [2.56, 2.65, 2.77, 3.01]}, "guest_Voronoi_volume_A3": 15.3, "largest_move_of_the_host_A": 0.11, "guest_Bader_charge_e": 0.12, "guest_Hirshfeld_moment_muB": 0.0, "segregation_energy_eV": -1.18}, "PBEsol": {"guest_Hirshfeld_moment_muB": 0.0}, "RPBE": {"guest_Hirshfeld_moment_muB": 0.0}}, {"form": "in place of Ru, 0.6 Å from the plane", "such_places_per_nm2": 3.55, "r²SCAN": {"site_without_the_guest": {"neighbours": "8 Al at a mean 2.77 Å and 7 Ru at a mean 3.01 Å", "Voronoi_volume_A3": 14.9}, "guest_to_neighbours_A": {"Ru": [2.65, 2.66, 2.95, 2.96, 2.96, 3.25], "Al": [2.66, 2.66, 2.77, 2.77, 2.77, 2.78, 3.13, 3.13]}, "guest_Voronoi_volume_A3": 15.3, "largest_move_of_the_host_A": 0.13, "guest_Bader_charge_e": -0.38, "guest_Hirshfeld_moment_muB": 0.47, "segregation_energy_eV": -0.36}}, {"form": "in place of Ru, 1.7 Å from the plane", "such_places_per_nm2": 3.55, "r²SCAN": {"site_without_the_guest": {"neighbours": "6 Al at a mean 2.57 Å and 7 Ru at a mean 2.86 Å", "Voronoi_volume_A3": 13.3}, "guest_to_neighbours_A": {"Ru": [2.49, 2.49, 2.81, 2.9, 3.0, 3.0, 3.0], "Al": [2.65, 2.65, 2.66, 2.66, 2.79, 2.8]}, "guest_Voronoi_volume_A3": 14.0, "largest_move_of_the_host_A": 0.17, "guest_Bader_charge_e": -0.29, "guest_Hirshfeld_moment_muB": 0.0, "segregation_energy_eV": -0.22}}, {"form": "in place of Ru, 1.2 Å from the plane", "such_places_per_nm2": 3.55, "r²SCAN": {"site_without_the_guest": {"neighbours": "8 Al at a mean 2.61 Å and 7 Ru at a mean 3.18 Å", "Voronoi_volume_A3": 14.3}, "guest_off_that_site_A": 0.31, "guest_to_neighbours_A": {"Al": [2.6, 2.6, 2.63, 2.63, 2.82, 2.82, 2.91, 2.91], "Ru": [2.83, 2.84, 2.98, 2.98, 3.21, 3.26, 3.37]}, "guest_Voronoi_volume_A3": 15.1, "largest_move_of_the_host_A": 0.17, "guest_Bader_charge_e": -1.09, "guest_Hirshfeld_moment_muB": 0.0, "segregation_energy_eV": 0.33}}, {"form": "in place of Ru, 2.3 Å from the plane (the tightest site)", "such_places_per_nm2": 3.55, "r²SCAN": {"site_without_the_guest": {"neighbours": "8 Al at a mean 2.52 Å and 6 Ru at a mean 3.07 Å", "Voronoi_volume_A3": 12.7}, "guest_to_neighbours_A": {"Ru": [2.45, 2.56, 2.96, 2.96], "Al": [2.59, 2.59, 2.67, 2.67, 2.72, 2.72, 2.78, 2.78]}, "guest_Voronoi_volume_A3": 13.8, "largest_move_of_the_host_A": 0.36, "guest_Bader_charge_e": -0.79, "guest_Hirshfeld_moment_muB": 0.0, "segregation_energy_eV": 0.78}}], "lowest_form": {"segregation_energy_eV": {"r²SCAN": -1.18, "PBEsol": -1.29, "RPBE": -1.17}, "agreement": "The methods agree on the sign. In r²SCAN, PBEsol and RPBE the boundary binds the guest. They span 0.12 eV, or 9% of the largest."}, "cohesion": {"method": "The cell is parted at the weakest cut that was found for the clean boundary (others may be as weak) by 13 Å of vacuum, with a dipole correction, and relaxed. The change in the work of separation is the guest's energy on the faces less that in its lowest form at the boundary (Rice and Wang's measure), so a positive one strengthens it and a negative one embrittles it. This is ideal brittle parting, with no plasticity, and it matters only as far as the guest gathers there. r²SCAN relaxed 2 of the potential's forms on the faces.", "lab_check": "Too few measurements could be compared to pass or fail our changes to cohesion in conducting compounds. r²SCAN had the right sign for 0 of 2 guests that mechanical tests find to strengthen NiAl's boundaries, or for 2 of 2 with the guest left where the cut finds it. No other compound was checked.", "doubts": ["Some of these results are doubtful; see the notes after them."], "with_the_guest_in_its_lowest_form_on_or_just_under_either_face": {"form": "in place of Ru, in the outermost plane of a face that ends in Ru", "r²SCAN": {"site_without_the_guest": {"neighbours": "6 Ru at a mean 2.68 Å and 2 Al at a mean 2.99 Å"}, "guest_to_neighbours_A": {"Ru": [2.42, 2.43, 2.5, 2.5, 3.01, 3.02], "Al": [2.96, 3.05]}, "largest_move_of_the_host_A": 0.07, "guest_Bader_charge_e": 0.53, "guest_Hirshfeld_moment_muB": 0.0, "change_in_work_function_eV": -0.05, "segregation_energy_eV": -1.32}, "PBEsol": {"guest_Hirshfeld_moment_muB": 0.0}, "RPBE": {"guest_Hirshfeld_moment_muB": 0.0}, "change_in_work_of_separation_eV_per_guest": {"r²SCAN": -0.15, "PBEsol": -0.15, "RPBE": -0.08}, "at_this_coverage": {"r²SCAN": {"J_m2": -0.03, "percent_of_the_clean_work": -0.8}}, "agreement": "The methods agree on the sign. In r²SCAN, PBEsol and RPBE it lowers the work of separation of the boundary. They span 0.07 eV, or 47% of the largest."}, "with_the_guest_left_where_that_cut_finds_it": "the same form", "notes_on_the_results": {"doubts": ["In r²SCAN, PBEsol and RPBE, on the faces, the cell without the guest is magnetic, and the guest can change its moments."]}}, "structure": {"about": "The lowest form at the boundary, relaxed in r²SCAN, in Å, from the guest outwards. The boundary is normal to z.", "cell": [[8.949, 0.0, 0.0], [0.0, 9.433, 0.0], [0.0, 0.0, 25.033]], "atoms": "W 0.00 0.00 0.00; Ru -1.49 0.70 1.86; Ru 1.49 0.70 1.86; Al 0.00 -2.12 -1.44; Al 0.00 1.08 -2.42; Ru -1.47 -2.13 0.71; Ru 1.48 -2.13 0.71; Al 0.00 2.57 1.02; Ru -2.95 0.07 -0.21; Ru 2.95 0.07 -0.21; Al 0.00 -1.18 2.77; Ru -1.49 2.71 -1.06; Ru 1.49 2.71 -1.06; Ru -1.49 -0.88 -3.04; Ru 1.50 -0.88 -3.04; Al -2.99 -2.05 -1.38; Al 2.99 -2.05 -1.38; Al -2.99 1.07 -2.41; Al 2.99 1.07 -2.41; Al -2.99 2.49 0.99; Al 3.00 2.49 0.99; Al 0.00 1.79 3.77; Al -2.99 -1.18 2.74; Al 2.99 -1.18 2.74; Al 0.00 -3.85 2.07; Al 0.00 -4.66 -0.46; Ru -1.50 -3.84 -2.22; Ru 1.51 -3.84 -2.22; Ru -1.50 3.63 2.70; Ru 1.51 3.63 2.70; Ru -1.49 1.96 -4.17; Ru 1.50 1.96 -4.17; Ru -1.49 -0.14 4.61; Ru 1.49 -0.14 4.61; Al 0.00 3.73 -3.11; Ru -4.47 0.65 1.80; Al 0.00 -2.76 -4.11; Ru -4.47 -2.11 0.74; Al 0.00 0.02 -5.01; Ru -1.49 -2.96 3.80; Ru 1.49 -2.96 3.80; Al -3.00 1.77 3.77; Al 3.01 1.77 3.77; Al -3.00 -3.84 2.08; Al 3.00 -3.84 2.08; Ru -4.47 2.73 -1.06; Ru -4.47 -0.89 -3.06; Al -2.99 -4.66 -0.45; Al 2.99 -4.66 -0.45; Al -2.99 3.73 -3.11; Al 2.99 3.73 -3.11; Al -2.98 -2.76 -4.10; Al 2.99 -2.76 -4.10; Al -2.98 0.02 -5.02; Al 2.98 0.02 -5.02; Al 0.00 -1.98 5.67; Ru -4.47 -3.82 -2.22; Ru -4.47 3.62 2.70; Ru -1.49 2.70 5.63; Ru 1.50 2.70 5.63; Ru -1.49 -1.83 -5.97; Ru 1.49 -1.83 -5.97; Ru -4.47 1.95 -4.18; Ru -4.47 -0.15 4.61; Al 0.00 4.55 4.67; Al 0.00 0.78 6.50; Ru -4.47 -2.96 3.82; Al -2.98 -1.98 5.67; Al 2.98 -1.98 5.67; Al 0.00 2.93 -6.04; Ru 1.49 -4.68 -4.99; Ru -1.49 -4.68 -4.99; Ru -1.49 1.00 -6.91; Ru 1.49 1.00 -6.91; Al -2.98 4.55 4.68; Al 2.98 4.55 4.68; Al -2.98 0.77 6.50; Al 2.98 0.77 6.50; Al -2.98 2.93 -6.04; Al 2.98 2.93 -6.04; Ru -4.47 -1.83 -5.97; Ru -4.47 2.71 5.64; Ru 1.49 -1.05 7.54; Ru -1.49 -1.05 7.54; Ru 1.49 -3.90 6.56; Ru -1.49 -3.90 6.56; Al 0.00 -3.75 -6.85; Al 0.00 -0.83 -7.86; Ru -4.47 -4.68 -4.99; Ru 4.47 1.01 -6.92; Al 2.98 -3.75 -6.85; Al -2.98 -3.75 -6.85; Al 0.00 3.68 7.52; Al 2.98 -0.84 -7.86; Al -2.98 -0.84 -7.86; Ru 1.49 1.75 8.37; Ru -1.49 1.75 8.37; Ru 4.47 -1.05 7.54; Ru -4.47 -3.90 6.56; Al -2.98 3.69 7.52; Al 2.98 3.69 7.52; Ru 1.49 3.85 -7.92; Ru -1.49 3.85 -7.92; Al 0.00 -2.98 8.43; Al 0.00 1.94 -8.78; Ru 1.49 -2.76 -8.71; Ru -1.49 -2.76 -8.71; Al 2.98 -2.97 8.43; Al -2.98 -2.97 8.43; Al 0.00 -0.03 9.43; Al 2.98 1.94 -8.78; Al -2.98 1.94 -8.78; Ru 4.47 1.75 8.37; Ru 4.47 3.85 -7.92; Al 2.98 -0.04 9.42; Al -2.98 -0.04 9.42; Ru 1.49 0.09 -9.86; Ru -1.49 0.09 -9.86; Ru 4.47 -2.76 -8.71; Al 0.00 2.63 10.14; Ru 1.49 -1.91 10.31; Ru -1.49 -1.91 10.31; Al 0.00 -1.88 -10.43; Ru 1.49 4.59 9.48; Ru -1.49 4.59 9.48; Al 0.00 -4.54 -9.77; Ru 4.47 0.09 -9.86; Al 2.98 2.62 10.14; Al -2.98 2.62 10.14; Al 2.98 -1.88 -10.43; Al -2.98 -1.88 -10.43; Al 2.98 -4.54 -9.77; Al -2.98 -4.54 -9.77; Ru 1.49 3.06 -10.70; Ru -1.49 3.06 -10.70; Ru 4.47 -1.91 10.31; Ru 4.47 4.59 9.48; Al 0.00 1.24 -11.53; Ru 1.49 0.96 11.47; Ru -1.49 0.96 11.47; Al 0.00 -3.66 11.13; Al 2.98 1.24 -11.53; Al -2.98 1.24 -11.53; Ru 4.47 3.06 -10.70; Al 2.98 -3.66 11.13; Al -2.98 -3.66 11.13; Al 0.00 -1.08 12.08; Ru 4.47 0.96 11.47; Ru 1.49 -3.61 -11.78; Ru -1.49 -3.61 -11.78; Al 2.98 -1.08 12.08; Al -2.98 -1.08 12.08; Ru 0.00 3.68 12.33; Ru 4.47 -3.61 -11.78; Ru 2.98 3.68 12.33; Ru -2.98 3.68 12.33"}, "run_times": ["relaxations with the learned potential PET-MAD, which propose the guest's sites, 3 runs (128 to 156 atoms): 67 to 185 s each on 16 vCPUs (AMD EPYC, Intel Xeon).", "r²SCAN relaxation, 9 runs (128 to 156 atoms): 93 to 584 s each on 8 vCPUs (AMD EPYC).", "r²SCAN single point, with a search for lower electronic states, in the DFT code (128 atoms): 162 s on 16 vCPUs (AMD EPYC).", "r²SCAN single point, with a search for lower electronic states, in the DFT code, 9 runs (128 to 156 atoms): 36 to 248 s each on one H200.", "PBEsol stresses of the perfect crystal, for its lattice, in the DFT code (2 atoms): 5 s on 16 vCPUs (AMD EPYC).", "PBEsol single point, with a search for lower electronic states, in the DFT code (128 atoms): 22 s on one H100.", "PBEsol single point, with a search for lower electronic states, in the DFT code, 5 runs (128 to 156 atoms): 17 to 104 s each on one H200.", "RPBE stresses of the perfect crystal, for its lattice, in the DFT code (2 atoms): 5 s on 16 vCPUs (AMD EPYC).", "RPBE single point, with a search for lower electronic states, in the DFT code, 3 runs (128 to 156 atoms): 24 to 67 s each on one H200.", "RPBE single point, with a search for lower electronic states, in the DFT code, 3 runs (128 to 156 atoms): 20 to 27 s each on one H100.", "r²SCAN relaxation, in which at least one calculation stopped for want of memory: 240 s on 8 vCPUs (AMD EPYC).", "r²SCAN relaxation (156 atoms): 448 s on 16 vCPUs (AMD EPYC).", "r²SCAN relaxation, 3 runs (156 atoms): 25 to 31 s each on one H200.", "r²SCAN relaxation, 2 runs (156 atoms): 27 to 37 s each on one H100.", "r²SCAN single point, with a search for lower electronic states, in the DFT code (156 atoms): 3,758 s on 32 vCPUs (AMD EPYC).", "r²SCAN single point, with a search for lower electronic states, in the DFT code (156 atoms): 155 s on one H100."]}